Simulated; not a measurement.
{"formula": "HgTe0.743S0.257", "space_group": "F-43m", "property": "random alloy", "of": {"alloy": "HgTe1-xSx", "x": 0.257}, "method": {"name": "r²SCAN+rVV10 on a special quasirandom cell of 70 atoms, at 0 K and without the entropy of mixing; the gap is HSE06's without spin–orbit coupling, self-consistent on one k-point, plus what a dense mesh adds in the end members, and with degenerate band edges averaged", "program": "The DFT code, and icet 4.0 for the arrangement", "known_error": "In our tests on seven alloys with a gap and no moments, whose interaction parameters were between 0 and 0.25 eV, those lay 0.03 eV from measured or fitted values on average, usually above."}, "notes": ["HgTe's gap counts as negative, since its bands are inverted.", "The distances are means over each shared site's 4 nearest atoms.", "Our list of phases has no other structure of this formula, so none was compared."], "structure": {"cell": {"a": 6.355}, "sites": [["Hg", "4a", 0, 0, 0], [{"Te": 0.743, "S": 0.257}, "4c", 0.25, 0.25, 0.25]], "relaxed_in": "r²SCAN+rVV10", "starting_structure": "one between the relaxed HgTe and HgS, both begun in the structure of HgTe, which is a measured one from the Crystallography Open Database"}, "values": {"band_gap_eV": null, "end_members_gaps_in_this_structure_eV": {"HgTe": -0.09, "HgS": 0.39}, "mixing_energy_meV_per_atom": 14.6, "interaction_parameter_eV_per_shared_site": 0.153, "formation_energy_eV_per_atom": -0.156, "density_g_per_cm3": 7.86, "volume_Å3_per_atom": 32.08, "volume_above_vegards_law_percent": -0.4, "mean_nearest_neighbour_distances_Å": {"Hg–Te": 2.82, "Hg–S": 2.59}}, "ground_state": {"method": "r²SCAN+rVV10", "program": "dft", "energy_above_hull_meV_per_atom": 25}, "notes_on_the_results": {"notes": ["Its gap in HSE06 has no value. Taken as they stand, this cell's levels give −0.05 eV, but the s-like level lies among the p-like ones, so the gap is within about 0.1 eV of zero, and may be inverted.", "Among measured and predicted phases the hull is of HgTe (F-43m) and HgS (P3_221), and lies 10 meV per atom below the end members in this structure, from which the mixing energy is taken.", "The structure is the supercell's average, in HgTe's symmetry, and the atoms lie up to 0.46 Å from its sites. A learned potential took the relaxation's first steps, and DFT finished it.", "The formation energy is relative to solid Hg, orthorhombic S₈ and trigonal Te."]}, "run_times": {"this_property": ["r²SCAN+rVV10 single point, 10 runs (2 atoms): from 2 s (1,024 k-points, light settings) to 38 s (9×9×9 k-mesh, spin-polarised, light settings) on 4 vCPUs, summing to 92 s.", "r²SCAN+rVV10 relaxation, 4 runs (2 atoms): from 7 s (12×12×12 k-mesh, 4 steps) to 98 s (11×11×11 k-mesh, 7 steps) on 4 vCPUs, summing to 2.1 min.", "r²SCAN+rVV10 relaxation (70 atoms, 2×2×2 k-mesh, 6 steps): 14 min on 16 vCPUs (AMD EPYC).", "r²SCAN+rVV10 single point with band energies, 8 runs (2 atoms): from 3 s (9×9×9 k-mesh, bands at 2 k-points) to 19 s (9×9×9 k-mesh, bands at 108 k-points) on 4 vCPUs, summing to 67 s.", "r²SCAN+rVV10 single point with band energies (70 atoms, 1 k-point, bands at 1 k-point): 76 s on 16 vCPUs (AMD EPYC).", "r²SCAN+rVV10 single point with density of states (2 atoms, 2,000 k-points): 17 s on 4 vCPUs (Intel Xeon).", "r²SCAN+rVV10+SOC single point with density of states (2 atoms, 2,000 k-points): 9 s on 16 vCPUs (Intel Xeon).", "r²SCAN+rVV10+SOC single point with band energies, 3 runs (2 atoms): from 7 s (35 k-points, bands at 1 k-point) to 50 s (2,000 k-points, bands at 8 k-points) on 4 vCPUs (Intel Xeon), summing to 71 s.", "r²SCAN+rVV10+SOC single point with band energies (70 atoms, 1 k-point, bands at 1 k-point): 48 min on 16 vCPUs (AMD EPYC).", "The learned potential PET-MAD, first guess at the structure, which DFT may not use (2 atoms): 8 s on 4 vCPUs (Intel Xeon).", "The learned potential PET-MAD, relaxations of the shaken end members, with the choice of their supercell (70 atoms): 26 s on 4 vCPUs (AMD EPYC).", "HSE06 single point with band energies, 4 runs (2 atoms, bands at 1 k-point): from 5 s to 15 s (both of those: 35 k-points) on 16 vCPUs, summing to 40 s.", "icet and the learned potential PET-MAD, search for a special quasirandom structure, and its relaxation to start DFT from (70 atoms): 26 s on 4 vCPUs (AMD EPYC).", "HSE06 single point with unfolded bands (70 atoms, 1 k-point, bands at 1 k-point): 6.3 min on 32 vCPUs (AMD EPYC).", "Together these used 21 vCPU-hours.", "Of these, the runs added for a random alloy's supercell used 21 vCPU-hours.", "Its runs, timed or not, include those on its pure end members."]}}